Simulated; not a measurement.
{"material": "I4/mmm In(001) on Ccce AuSn₄(010)", "family": "joints between two conductors", "design": {"substrate": "AuSn4", "film": "In", "fit": 1}, "method": "One abrupt interface between two stoichiometric slabs in vacuum, at 0 K, with the film strained to the substrate. Each crystal was relaxed beforehand in r²SCAN+rVV10 in VASP. The learned potential PET-MAD ranked its faces and endings, and with D3 chose the arrangement, and but for a ferromagnet set the film's thinning and inner displacements and each slab's far face, which DFT holds as they are. r²SCAN+rVV10 in our DFT code (PAW, 480 eV, dipole correction) relaxed up to 6 Å on each side of the interface, and the same atoms of each slab alone, for up to three pairs of endings. The values are those of the pair with the highest work of separation less what its two cuts cost in the potential.", "check_against_measurements": {"summary": "The works were compared with published values for 30 pairs. The 6 pairs of solid elements, whose values rest on estimated surface energies, were 0.27 J/m² off (root mean square), but the 24 of a metal on a carbide, nitride or boride, mostly measured as liquid drops and then raised by 28% (the median by which the solid metals' calculated surface energies exceed their liquids' measured surface tensions), were 1.3 J/m² too high on average, and their differences hardly beat predicting none (1.15 against 1.26 J/m²). The work functions of 41 faces, nearly all of elements, were 0.31 eV off, and 0.11 eV too low on average. Works between other compounds, and the distance, are unchecked. About a fifth of the library was added after this comparison: most of its magnets, ordered alloys and semimetals, every crystal of over 24 atoms, and those with Pr, Nd or a noble gas.", "properties": {"work of separation": {"bar": "missed, with an error in a change of 1.18 J/m², against a bar of 0.45 and 1.44 for predicting no change", "least_change_taken_as_resolved": "1.45 J/m²"}, "contact potential": {"bar": "missed, with an error in a change of 0.41 eV, against a bar of 0.30 and 0.82 for predicting no change", "least_change_taken_as_resolved": "0.45 eV"}}}, "warnings": ["Nothing tests whether the two crystals would react, or whether this interface could be grown. Other faces, endings or oxygen contents can give very different values."], "substrate": {"formula": "AuSn4", "space_group": "Ccce", "face": "(010)", "cells_in_the_ending": 1, "outer_planes_before_relaxing": "Au, Sn₄ at 1.5 Å", "bare_work_function_eV": 4.36}, "film": {"formula": "In", "space_group": "I4/mmm", "face": "(001)", "cells_in_the_ending": 1, "outer_planes_before_relaxing": "In, In at 2.4 Å", "bare_work_function_eV": 4.02}, "fit": "4 cells of In(001) on 1 of AuSn₄(010), with [010] along [001], in 42.6 Å² and 40 atoms; the film is strained by −1.2% and −1.5% in the plane and +3.2% along its normal", "values": {"work_of_separation_J_per_m2": 0.84, "shortest_distance_across_A": 2.83, "contact_potential_eV": -0.34}, "standard_errors": {}, "definitions": {"work_of_separation_J_per_m2": "The energy to part the interface into two relaxed slabs, with the film still strained.", "shortest_distance_across_A": "The shortest distance between an atom of the substrate and one of the film.", "contact_potential_eV": "The film's work function less the substrate's, on the bare faces that join."}, "search": ["the learned potential PET-MAD, with D3's dispersion, relaxed 32 placings, and has a work of separation of 0.89 J/m² for this one", "AuSn₄ ends, before relaxing and in one cell of its face, in Au, Sn₄ at 1.5 Å"], "other_endings": [], "bonding": "shortest distance across 2.83 Å (In–Au, the film's atom first); contacts within 1.17 times their covalent radii and 0.7 Å of both atoms' shortest: In–Au 7.0 per nm² at 2.83–2.89 Å, In–Sn 9.4 per nm² at 3.09–3.26 Å", "structure": {"cell_A": [[6.516, 0.0, 0.0], [0.0, 6.533, 0.0], [0.0, 0.0, 35.84]], "symbols": "Au Sn Sn Sn Sn Sn Sn Sn Sn Au Au Sn Sn Sn Sn Sn Sn Sn Sn Au In In In In In In In In In In In In In In In In In In In In", "substrate_atoms": 20, "positions_from_the_learned_potential_A": [[6.51, 6.52, 7.06], [4.7, 4.67, 7.51], [1.81, 1.85, 7.5], [4.66, 1.82, 7.45], [1.85, 4.7, 7.44], [5.44, 5.46, 10.31], [1.08, 1.08, 10.31], [4.33, 2.19, 10.34], [2.18, 4.35, 10.34], [0.0, 3.27, 11.86], [3.26, 0.0, 11.86], [5.43, 1.1, 13.43], [1.06, 5.46, 13.4], [4.31, 4.35, 13.43], [2.2, 2.18, 13.46], [5.57, 1.95, 16.32], [0.91, 4.42, 16.2], [4.48, 5.53, 16.18], [2.02, 0.93, 16.21], [3.28, 3.24, 17.3], [2.17, 4.54, 28.78], [3.8, 2.9, 26.37], [2.17, 4.54, 23.98], [3.91, 2.84, 21.61], [1.82, 4.9, 19.11], [5.43, 4.54, 28.78], [0.54, 2.9, 26.37], [5.43, 4.54, 23.98], [0.62, 2.93, 21.43], [5.25, 4.35, 19.1], [2.17, 1.27, 28.78], [3.8, 6.17, 26.37], [2.17, 1.28, 23.98], [3.82, 6.07, 21.45], [2.33, 1.42, 19.28], [5.43, 1.27, 28.78], [0.54, 6.17, 26.37], [5.43, 1.28, 23.98], [0.56, 6.17, 21.75], [5.64, 0.98, 19.19]], "relaxed_positions_A": [[6.51, 6.52, 7.06], [4.7, 4.67, 7.51], [1.81, 1.85, 7.5], [4.66, 1.82, 7.45], [1.85, 4.7, 7.44], [5.44, 5.46, 10.31], [1.08, 1.08, 10.31], [4.33, 2.19, 10.34], [2.18, 4.35, 10.34], [0.0, 3.27, 11.86], [3.26, 0.0, 11.86], [5.45, 1.1, 13.38], [1.06, 5.45, 13.36], [4.31, 4.36, 13.4], [2.19, 2.18, 13.42], [5.52, 1.96, 16.26], [0.95, 4.43, 16.17], [4.54, 5.5, 16.17], [1.99, 0.98, 16.19], [3.27, 3.27, 17.34], [2.2, 4.53, 28.95], [3.83, 2.89, 26.54], [2.2, 4.53, 24.15], [3.94, 2.81, 21.72], [1.84, 4.87, 19.19], [5.46, 4.53, 28.95], [0.57, 2.89, 26.54], [5.46, 4.53, 24.15], [0.66, 2.88, 21.58], [5.27, 4.35, 19.13], [2.2, 1.26, 28.95], [3.83, 6.16, 26.54], [2.2, 1.27, 24.15], [3.88, 6.05, 21.59], [2.35, 1.4, 19.3], [5.46, 1.26, 28.95], [0.57, 6.16, 26.54], [5.46, 1.27, 24.15], [0.58, 6.15, 21.86], [5.65, 1.02, 19.21]], "largest_force_eV_per_A": 0.015}, "run_times": ["structure search with the learned potential PET-MAD and D3 (40 atoms): 76 s on 16 vCPUs (AMD EPYC).", "r²SCAN+rVV10 relaxation of a slab in our DFT code, 3 runs (20 to 40 atoms): 36 to 221 s each on 16 vCPUs (AMD EPYC, Intel Xeon).", "r²SCAN+rVV10 single point of a slab in our DFT code, 3 runs (20 to 40 atoms): 15 to 59 s each on 16 vCPUs (AMD EPYC)."]}